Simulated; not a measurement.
{"material": "amorphous SiO₂ on Si₃Ge", "family": "amorphous insulators on silicon, germanium and other cubic channels", "design": {"channel": "Si3Ge", "host": "Si", "guest": null, "share": 0.4, "nitrogen": 0}, "what": "one periodic stack of amorphous SiO₂ and Si₃Ge(001), with two interfaces", "formula": "Ge24O104Si108", "method": "A stack is periodic, with two abrupt interfaces on Si₃Ge(001), and has no native oxide, interlayer, hydrogen or fixed charge. The insulator has just enough extra anions to take the electrons of the faces' cut bonds. The channel is an unstrained, ordered cell of eight atoms, and not a random alloy. The insulator was melted and quenched between the faces by the learned potential PET-MAD, with every mass set to 25 u, under restraints that keep the channel whole, its back bonds free of anions, the anions apart and the film unpolarised. Then r²SCAN relaxed it for up to about eight steps at one k-point, with the channel's inner planes held, and lined up the two sides by the potentials at their atoms. The insulator's edges are medians over 6 cells of the glass alone, which PET-MAD quenched and r²SCAN relaxed. They are from PBE0 with 1/ε∞ of exact exchange, in one snapshot of PET-MAD's zero-point and 300 K vibrations. The channel's edges are HSE06's at r²SCAN's lattice, with the valence edge raised as spin–orbit coupling raises r²SCAN's. The code is our DFT code, but for the channel's lattice and spin–orbit shift and the glass's ε∞, which are VASP's.", "check_against_measurements": {"summary": "This method failed its check, against internal photoemission from one group on 12 channels and photoemission from seven groups on silicon. Between channels, a change in the insulator's conduction edge over the channel's valence edge was 0.68 eV off (root mean square), where 0.5 was allowed and predicting no change gives 0.70. A change of insulator was 0.69 eV off for electrons, against 0.64, and 0.87 for holes, against 0.92. Without silica, both were about twice as far off as predicting no change. Against internal photoemission, the conduction edges of insulators other than silica lay 0.5 eV too low on silicon, on average, and 0.5 eV too high on germanium. Barriers for holes were 0.7 eV too high on average, and Al₂O₃'s and HfO₂'s on silicon 0.9 to 2.3 eV too high. Nine of the alloy channels weren't compared, SiGe among them. The channel's gap, which the barrier for electrons subtracts, is unchecked, as are the density, the permittivity and the bonds.", "properties": {}}, "caveats": ["The potential feels no long-range field, and it sets where the ions near the interface end up, and so the interface's dipole. Melting eight pairs again in r²SCAN moved their mean barriers by up to 0.7 eV, and the standard errors leave that out.", "A stack has a gap if r²SCAN gives it over 0.3 eV at its one k-point. The others are averaged in, and the mean is unsound if they are the majority.", "By our own rule, a cell is partly crystallised if its cations' strongest Bragg peak is over half a perfect crystal's. Glassy ones have 0.15 to 0.4 of it, and some lie between.", "The hybrid's gaps of these glasses can miss those of real films by about 2 eV either way. Silica's is 9.9 eV against a measured 8.9 (Afanas'ev and Stesmans, 2000)."], "against_photoemission": "This very pair wasn't compared. In the check's SiO₂ on Si, the insulator's conduction edge over the channel's valence edge is 0.11 eV below the median of 3 series of measurements (whose values span 0.2 eV), and the barrier for holes is 1.13 eV above the median of 5 series of measurements (whose values span 0.5 eV). This design may miss by another amount.", "this_stack": {"electron_barrier_ev": 3.737, "hole_barrier_ev": 5.178, "r2scan_gap_at_one_k_point_ev": 0.583}, "mean_of_all_stacks": {"electron_barrier_ev": 3.341, "hole_barrier_ev": 5.574, "percent_with_a_gap": 80.0}, "partly_crystallised": false, "strongest_bragg_peak_of_the_cations": 0.181, "mean_atom_of_the_channel_faces": {"bonds_to_insulator_anions": 2.062, "bonds_to_insulator_cations": 0.062, "bonds_along_the_face": 0.0, "share_with_under_four_bonds": 0.062}, "largest_force_left_ev_angstrom": 0.728, "quench_ps": 13.8, "structure_from_learned_potential": {"lattice_angstrom": [[10.99, 0.0, 0.0], [0.0, 10.99, 0.0], [0.0, 0.0, 32.627]], "sites_fractional": [["Si", 0.0588, 0.0767, 0.4249], ["Si", 0.303, 0.2296, 0.4195], ["Si", 0.9429, 0.4506, 0.4304], ["Si", 0.2674, 0.762, 0.4303], ["Si", 0.5662, 0.0538, 0.4252], ["Si", 0.7128, 0.3045, 0.4406], ["Si", 0.4357, 0.4779, 0.4127], ["Si", 0.6589, 0.7388, 0.451], ["Ge", 0.0774, 0.4254, 0.374], ["Si", 0.4127, 0.1117, 0.3762], ["Ge", 0.125, 0.8846, 0.3894], ["Si", 0.37, 0.6483, 0.3781], ["Ge", 0.6112, 0.386, 0.3824], ["Si", 0.8981, 0.1263, 0.3797], ["Ge", 0.6417, 0.876, 0.3868], ["Si", 0.9102, 0.5859, 0.3747], ["Si", 0.9998, 0.2541, 0.3358], ["Ge", 0.256, 0.9965, 0.3391], ["Si", 0.0048, 0.7545, 0.3405], ["Ge", 0.2511, 0.5122, 0.3364], ["Si", 0.5072, 0.2542, 0.3355], ["Ge", 0.7633, 0.0014, 0.3393], ["Si", 0.5079, 0.7583, 0.3382], ["Ge", 0.7473, 0.4997, 0.3371], ["Si", 0.1236, 0.1264, 0.2947], ["Si", 0.3764, 0.3736, 0.2947], ["Si", 0.1236, 0.6264, 0.2947], ["Si", 0.3764, 0.8736, 0.2947], ["Si", 0.6236, 0.1264, 0.2947], ["Si", 0.8764, 0.3736, 0.2947], ["Si", 0.6236, 0.6264, 0.2947], ["Si", 0.8764, 0.8736, 0.2947], ["Si", 0.9986, 0.0014, 0.2536], ["Si", 0.2514, 0.2486, 0.2536], ["Si", 0.9986, 0.5014, 0.2536], ["Si", 0.2514, 0.7486, 0.2536], ["Si", 0.4986, 0.0014, 0.2536], ["Si", 0.7514, 0.2486, 0.2536], ["Si", 0.4986, 0.5014, 0.2536], ["Si", 0.7514, 0.7486, 0.2536], ["Ge", 0.1236, 0.3736, 0.2115], ["Si", 0.3764, 0.1264, 0.2115], ["Ge", 0.1236, 0.8736, 0.2115], ["Si", 0.3764, 0.6264, 0.2115], ["Ge", 0.6236, 0.3736, 0.2115], ["Si", 0.8764, 0.1264, 0.2115], ["Ge", 0.6236, 0.8736, 0.2115], ["Si", 0.8764, 0.6264, 0.2115], ["Si", 0.9986, 0.2486, 0.1684], ["Ge", 0.2514, 0.0014, 0.1684], ["Si", 0.9986, 0.7486, 0.1684], ["Ge", 0.2514, 0.5014, 0.1684], ["Si", 0.4986, 0.2486, 0.1684], ["Ge", 0.7514, 0.0014, 0.1684], ["Si", 0.4986, 0.7486, 0.1684], ["Ge", 0.7514, 0.5014, 0.1684], ["Si", 0.1236, 0.1264, 0.1263], ["Si", 0.3764, 0.3736, 0.1263], ["Si", 0.1236, 0.6264, 0.1263], ["Si", 0.3764, 0.8736, 0.1263], ["Si", 0.6236, 0.1264, 0.1263], ["Si", 0.8764, 0.3736, 0.1263], ["Si", 0.6236, 0.6264, 0.1263], ["Si", 0.8764, 0.8736, 0.1263], ["Si", 0.9979, 0.0001, 0.0852], ["Si", 0.262, 0.2365, 0.0858], ["Si", 0.0048, 0.4911, 0.0864], ["Si", 0.2498, 0.7472, 0.0857], ["Si", 0.4993, 0.9975, 0.0852], ["Si", 0.7539, 0.2525, 0.0846], ["Si", 0.5011, 0.498, 0.0842], ["Si", 0.7576, 0.7443, 0.0853], ["Ge", 0.1301, 0.3563, 0.0474], ["Si", 0.3762, 0.1098, 0.0396], ["Ge", 0.1092, 0.856, 0.0447], ["Si", 0.3744, 0.6247, 0.0442], ["Ge", 0.6235, 0.3668, 0.04], ["Si", 0.8909, 0.1404, 0.0439], ["Ge", 0.6253, 0.8687, 0.0453], ["Si", 0.8864, 0.6155, 0.0449], ["Si", 0.0455, 0.2227, 0.9983], ["Ge", 0.223, 0.9815, 0.0], ["Si", 0.032, 0.697, 0.0005], ["Ge", 0.2468, 0.4889, 0.005], ["Si", 0.5232, 0.2151, 0.0003], ["Ge", 0.7436, 0.0213, 0.0114], ["Si", 0.5199, 0.7238, 0.0042], ["Ge", 0.7398, 0.5289, 0.998], ["O", 0.5391, 0.1012, 0.5878], ["O", 0.6292, 0.1186, 0.9912], ["O", 0.7483, 0.6741, 0.7341], ["Si", 0.4428, 0.74, 0.6735], ["Si", 0.5725, 0.548, 0.6259], ["O", 0.975, 0.301, 0.8841], ["O", 0.1929, 0.2051, 0.5245], ["O", 0.6127, 0.9238, 0.9208], ["O", 0.7989, 0.5286, 0.5463], ["O", 0.7249, 0.1208, 0.7331], ["Si", 0.8685, 0.8107, 0.8589], ["O", 0.9363, 0.5628, 0.7704], ["Si", 0.3995, 0.4904, 0.6919], ["O", 0.1473, 0.5409, 0.6203], ["Si", 0.6597, 0.0896, 0.618], ["O", 0.3839, 0.8621, 0.9003], ["Si", 0.0282, 0.3941, 0.9179], ["O", 0.282, 0.4127, 0.6776], ["O", 0.3407, 0.0548, 0.8471], ["O", 0.961, 0.7273, 0.9581], ["O", 0.7505, 0.1133, 0.8969], ["O", 0.1758, 0.9467, 0.619], ["O", 0.566, 0.7258, 0.8763], ["O", 0.6733, 0.9483, 0.5464], ["O", 0.4977, 0.7418, 0.9558], ["O", 0.1482, 0.9307, 0.7013], ["O", 0.6853, 0.9429, 0.6272], ["O", 0.7497, 0.7952, 0.8307], ["Si", 0.0894, 0.1009, 0.5209], ["O", 0.8587, 0.3232, 0.4278], ["O", 0.8438, 0.903, 0.8952], ["O", 0.1373, 0.6002, 0.988], ["O", 0.1118, 0.746, 0.6552], ["O", 0.5078, 0.8606, 0.5818], ["O", 0.7291, 0.0715, 0.8136], ["Si", 0.1858, 0.5791, 0.8697], ["O", 0.4356, 0.5171, 0.4616], ["Si", 0.5197, 0.3796, 0.7646], ["O", 0.3211, 0.5461, 0.8505], ["O", 0.3517, 0.2147, 0.4664], ["O", 0.952, 0.9433, 0.5877], ["O", 0.9771, 0.8675, 0.8316], ["O", 0.4019, 0.3613, 0.8885], ["O", 0.9783, 0.1345, 0.6328], ["O", 0.8258, 0.4991, 0.8348], ["O", 0.9004, 0.3717, 0.6349], ["Si", 0.0736, 0.6655, 0.6154], ["O", 0.1923, 0.717, 0.8917], ["Si", 0.2224, 0.4204, 0.632], ["O", 0.5034, 0.0537, 0.7061], ["O", 0.1216, 0.1029, 0.986], ["O", 0.7196, 0.5426, 0.625], ["Si", 0.2092, 0.9815, 0.7425], ["Si", 0.3618, 0.3028, 0.9311], ["O", 0.0374, 0.3108, 0.9589], ["Si", 0.3094, 0.5445, 0.4872], ["O", 0.331, 0.4155, 0.6], ["O", 0.2973, 0.3975, 0.9629], ["O", 0.1245, 0.9802, 0.7823], ["Si", 0.7848, 0.5089, 0.4977], ["Si", 0.7532, 0.0195, 0.7674], ["O", 0.4429, 0.4777, 0.7386], ["Si", 0.4757, 0.0467, 0.8306], ["O", 0.5377, 0.7708, 0.7099], ["Si", 0.6069, 0.1599, 0.7066], ["Si", 0.4692, 0.9288, 0.4721], ["O", 0.1386, 0.3021, 0.6259], ["O", 0.8951, 0.984, 0.7659], ["O", 0.3457, 0.8454, 0.6625], ["Si", 0.029, 0.2439, 0.8418], ["O", 0.5331, 0.9124, 0.8328], ["Si", 0.9034, 0.4201, 0.6826], ["Si", 0.4319, 0.443, 0.8488], ["O", 0.4084, 0.3337, 0.5328], ["O", 0.4431, 0.9969, 0.5159], ["O", 0.5723, 0.7114, 0.7895], ["O", 0.7066, 0.3882, 0.4831], ["O", 0.1745, 0.9753, 0.8918], ["Si", 0.917, 0.088, 0.5901], ["O", 0.6444, 0.1729, 0.6587], ["Si", 0.4087, 0.4561, 0.5612], ["Si", 0.634, 0.7612, 0.7466], ["O", 0.7185, 0.6297, 0.4771], ["O", 0.2379, 0.6581, 0.466], ["O", 0.5601, 0.8086, 0.479], ["Si", 0.6951, 0.1555, 0.8532], ["O", 0.0416, 0.073, 0.4745], ["O", 0.6604, 0.1639, 0.4446], ["O", 0.7494, 0.6143, 0.9499], ["Si", 0.8821, 0.6343, 0.929], ["O", 0.4347, 0.3631, 0.8062], ["O", 0.1403, 0.9729, 0.5393], ["Si", 0.6586, 0.8553, 0.5869], ["O", 0.5157, 0.4635, 0.6617], ["Si", 0.5289, 0.9872, 0.5555], ["O", 0.1484, 0.4689, 0.9021], ["Si", 0.8485, 0.5682, 0.7306], ["O", 0.6125, 0.615, 0.015], ["Si", 0.8012, 0.6054, 0.5892], ["O", 0.2879, 0.1772, 0.9199], ["O", 0.0025, 0.3108, 0.6948], ["O", 0.0734, 0.5715, 0.8364], ["O", 0.1069, 0.755, 0.5764], ["O", 0.2297, 0.4182, 0.4886], ["Si", 0.6953, 0.4299, 0.83], ["O", 0.2777, 0.1142, 0.7359], ["O", 0.356, 0.6295, 0.6876], ["Si", 0.2949, 0.2912, 0.5043], ["O", 0.9335, 0.6302, 0.6072], ["Si", 0.992, 0.9876, 0.8028], ["O", 0.5263, 0.6866, 0.6358], ["O", 0.576, 0.4857, 0.8541], ["O", 0.8946, 0.6845, 0.8829], ["O", 0.5499, 0.1415, 0.8586], ["Si", 0.4092, 0.0451, 0.7435], ["O", 0.9704, 0.1154, 0.8276], ["O", 0.5361, 0.503, 0.5797], ["O", 0.8104, 0.9817, 0.9646], ["O", 0.3261, 0.3736, 0.4088], ["O", 0.345, 0.8725, 0.4527], ["O", 0.7926, 0.4325, 0.7163], ["O", 0.0101, 0.3549, 0.8093], ["O", 0.7785, 0.1336, 0.5928], ["Si", 0.0094, 0.2706, 0.6462], ["O", 0.3504, 0.5675, 0.5343], ["O", 0.7351, 0.735, 0.5805], ["O", 0.3416, 0.9131, 0.7518], ["O", 0.7286, 0.2952, 0.8465], ["O", 0.1596, 0.1869, 0.4182], ["O", 0.4833, 0.2618, 0.9556], ["Si", 0.9628, 0.4965, 0.8136], ["O", 0.932, 0.4965, 0.9305], ["O", 0.1668, 0.2054, 0.853], ["Si", 0.2396, 0.8509, 0.9097], ["Si", 0.2413, 0.1039, 0.8787], ["O", 0.9428, 0.5638, 0.6907], ["Si", 0.5169, 0.8135, 0.9129], ["O", 0.4812, 0.091, 0.7836], ["O", 0.9215, 0.4982, 0.4776], ["Si", 0.6028, 0.7835, 0.8317], ["O", 0.5443, 0.2734, 0.7307], ["O", 0.9775, 0.1483, 0.5493], ["O", 0.6509, 0.424, 0.7824], ["Si", 0.0947, 0.9019, 0.5801], ["Si", 0.7488, 0.9831, 0.9199], ["O", 0.2283, 0.8682, 0.9596], ["Si", 0.1983, 0.8653, 0.6599], ["O", 0.6762, 0.8989, 0.7567]]}, "structure_after_r2scan": {"lattice_angstrom": [[10.99, 0.0, 0.0], [0.0, 10.99, 0.0], [0.0, 0.0, 32.627]], "sites_fractional": [["Si", 0.0528, 0.0764, 0.4219], ["Si", 0.2991, 0.2274, 0.4181], ["Si", 0.9353, 0.4458, 0.4313], ["Si", 0.2652, 0.7619, 0.4256], ["Si", 0.573, 0.0362, 0.418], ["Si", 0.7081, 0.2947, 0.4388], ["Si", 0.4298, 0.4779, 0.4121], ["Si", 0.6022, 0.6863, 0.4463], ["Ge", 0.0752, 0.4314, 0.3748], ["Si", 0.4119, 0.1087, 0.376], ["Ge", 0.1209, 0.8826, 0.3865], ["Si", 0.3756, 0.6485, 0.3761], ["Ge", 0.6072, 0.3862, 0.3825], ["Si", 0.9013, 0.1222, 0.374], ["Ge", 0.6685, 0.8524, 0.3877], ["Si", 0.9084, 0.5847, 0.3749], ["Si", 0.0059, 0.2611, 0.335], ["Ge", 0.2558, 0.9973, 0.3384], ["Si", 0.9998, 0.7527, 0.3397], ["Ge", 0.2519, 0.5126, 0.3361], ["Si", 0.5046, 0.2528, 0.3354], ["Ge", 0.7498, 0.0005, 0.3396], ["Si", 0.5146, 0.7638, 0.3381], ["Ge", 0.7457, 0.4991, 0.337], ["Si", 0.1236, 0.1264, 0.2947], ["Si", 0.3764, 0.3736, 0.2947], ["Si", 0.1236, 0.6264, 0.2947], ["Si", 0.3764, 0.8736, 0.2947], ["Si", 0.6236, 0.1264, 0.2947], ["Si", 0.8764, 0.3736, 0.2947], ["Si", 0.6236, 0.6264, 0.2947], ["Si", 0.8764, 0.8736, 0.2947], ["Si", 0.9986, 0.0014, 0.2536], ["Si", 0.2514, 0.2486, 0.2536], ["Si", 0.9986, 0.5014, 0.2536], ["Si", 0.2514, 0.7486, 0.2536], ["Si", 0.4986, 0.0014, 0.2536], ["Si", 0.7514, 0.2486, 0.2536], ["Si", 0.4986, 0.5014, 0.2536], ["Si", 0.7514, 0.7486, 0.2536], ["Ge", 0.1236, 0.3736, 0.2115], ["Si", 0.3764, 0.1264, 0.2115], ["Ge", 0.1236, 0.8736, 0.2115], ["Si", 0.3764, 0.6264, 0.2115], ["Ge", 0.6236, 0.3736, 0.2115], ["Si", 0.8764, 0.1264, 0.2115], ["Ge", 0.6236, 0.8736, 0.2115], ["Si", 0.8764, 0.6264, 0.2115], ["Si", 0.9986, 0.2486, 0.1684], ["Ge", 0.2514, 0.0014, 0.1684], ["Si", 0.9986, 0.7486, 0.1684], ["Ge", 0.2514, 0.5014, 0.1684], ["Si", 0.4986, 0.2486, 0.1684], ["Ge", 0.7514, 0.0014, 0.1684], ["Si", 0.4986, 0.7486, 0.1684], ["Ge", 0.7514, 0.5014, 0.1684], ["Si", 0.1236, 0.1264, 0.1263], ["Si", 0.3764, 0.3736, 0.1263], ["Si", 0.1236, 0.6264, 0.1263], ["Si", 0.3764, 0.8736, 0.1263], ["Si", 0.6236, 0.1264, 0.1263], ["Si", 0.8764, 0.3736, 0.1263], ["Si", 0.6236, 0.6264, 0.1263], ["Si", 0.8764, 0.8736, 0.1263], ["Si", 0.996, 0.0012, 0.0848], ["Si", 0.2589, 0.2392, 0.0854], ["Si", 0.0014, 0.4935, 0.0861], ["Si", 0.2466, 0.7491, 0.0857], ["Si", 0.4984, 0.9978, 0.0844], ["Si", 0.7525, 0.2527, 0.0841], ["Si", 0.4993, 0.4995, 0.0835], ["Si", 0.7542, 0.7474, 0.085], ["Ge", 0.1265, 0.3597, 0.0466], ["Si", 0.3736, 0.1128, 0.039], ["Ge", 0.107, 0.8584, 0.0439], ["Si", 0.3691, 0.6269, 0.0439], ["Ge", 0.6207, 0.3668, 0.0389], ["Si", 0.8855, 0.1383, 0.0423], ["Ge", 0.6229, 0.8694, 0.0429], ["Si", 0.8822, 0.6197, 0.0446], ["Si", 0.0377, 0.2271, 0.9982], ["Ge", 0.2162, 0.9884, 0.9993], ["Si", 0.0273, 0.7008, 0.0002], ["Ge", 0.2411, 0.4936, 0.004], ["Si", 0.5185, 0.2165, 0.9989], ["Ge", 0.7383, 0.0225, 0.0078], ["Si", 0.5102, 0.7272, 0.003], ["Ge", 0.7315, 0.5355, 0.9988], ["O", 0.5155, 0.1053, 0.5833], ["O", 0.6235, 0.1205, 0.9871], ["O", 0.7227, 0.6791, 0.7328], ["Si", 0.4149, 0.747, 0.6725], ["Si", 0.5432, 0.555, 0.6248], ["O", 0.9526, 0.3064, 0.8844], ["O", 0.1673, 0.2088, 0.5215], ["O", 0.5915, 0.9365, 0.918], ["O", 0.7778, 0.5225, 0.5467], ["O", 0.7007, 0.1256, 0.7302], ["Si", 0.8449, 0.8195, 0.8559], ["O", 0.9103, 0.5634, 0.7698], ["Si", 0.3704, 0.4976, 0.6913], ["O", 0.1116, 0.5499, 0.6224], ["Si", 0.633, 0.0938, 0.6149], ["O", 0.3647, 0.8691, 0.8982], ["Si", 0.0117, 0.3988, 0.9177], ["O", 0.2526, 0.4203, 0.6769], ["O", 0.3155, 0.0593, 0.843], ["O", 0.9575, 0.7352, 0.9575], ["O", 0.723, 0.1325, 0.8959], ["O", 0.1501, 0.9551, 0.6168], ["O", 0.5462, 0.7349, 0.8753], ["O", 0.6555, 0.9527, 0.5436], ["O", 0.4818, 0.7552, 0.9554], ["O", 0.1229, 0.9475, 0.6989], ["O", 0.6581, 0.9467, 0.624], ["O", 0.7284, 0.7912, 0.8273], ["Si", 0.0657, 0.1032, 0.518], ["O", 0.8539, 0.3163, 0.4259], ["O", 0.8123, 0.9296, 0.8849], ["O", 0.1303, 0.6029, 0.9861], ["O", 0.0809, 0.7595, 0.6546], ["O", 0.4844, 0.8657, 0.5764], ["O", 0.7045, 0.0779, 0.8119], ["Si", 0.166, 0.5832, 0.8687], ["O", 0.4171, 0.5061, 0.4616], ["Si", 0.499, 0.3894, 0.7633], ["O", 0.3002, 0.5493, 0.8485], ["O", 0.3368, 0.2203, 0.4663], ["O", 0.9259, 0.9491, 0.5856], ["O", 0.9548, 0.8702, 0.8276], ["O", 0.387, 0.3652, 0.8874], ["O", 0.9519, 0.1441, 0.6287], ["O", 0.8038, 0.5076, 0.8353], ["O", 0.8736, 0.3811, 0.6333], ["Si", 0.0419, 0.6757, 0.6157], ["O", 0.1746, 0.7209, 0.8905], ["Si", 0.192, 0.4315, 0.6317], ["O", 0.4762, 0.0662, 0.7036], ["O", 0.1162, 0.1101, 0.9837], ["O", 0.6902, 0.5497, 0.6243], ["Si", 0.1842, 0.9946, 0.7406], ["Si", 0.349, 0.3051, 0.9303], ["O", 0.0215, 0.3166, 0.9588], ["Si", 0.2899, 0.5451, 0.4843], ["O", 0.2995, 0.4382, 0.5995], ["O", 0.2812, 0.4016, 0.9603], ["O", 0.1, 0.9924, 0.7802], ["Si", 0.7667, 0.5013, 0.4974], ["Si", 0.7291, 0.0272, 0.7656], ["O", 0.4144, 0.4821, 0.7378], ["Si", 0.4526, 0.0522, 0.8283], ["O", 0.514, 0.7778, 0.7077], ["Si", 0.5834, 0.1686, 0.7042], ["Si", 0.4693, 0.9215, 0.4668], ["O", 0.1116, 0.312, 0.6232], ["O", 0.8717, 0.9949, 0.764], ["O", 0.3175, 0.8518, 0.6611], ["Si", 0.0065, 0.249, 0.8423], ["O", 0.5131, 0.9193, 0.8302], ["Si", 0.8786, 0.4264, 0.6814], ["Si", 0.4121, 0.4479, 0.848], ["O", 0.3771, 0.3387, 0.5342], ["O", 0.4347, 0.9993, 0.5085], ["O", 0.545, 0.7199, 0.7876], ["O", 0.6974, 0.3743, 0.482], ["O", 0.155, 0.979, 0.89], ["Si", 0.8904, 0.0936, 0.5865], ["O", 0.619, 0.178, 0.6558], ["Si", 0.38, 0.4651, 0.5603], ["Si", 0.6092, 0.7683, 0.745], ["O", 0.7, 0.6188, 0.478], ["O", 0.2265, 0.6593, 0.4607], ["O", 0.5473, 0.798, 0.4766], ["Si", 0.6698, 0.165, 0.851], ["O", 0.0263, 0.0744, 0.4709], ["O", 0.6645, 0.1511, 0.4389], ["O", 0.7418, 0.6242, 0.9513], ["Si", 0.8723, 0.6454, 0.9296], ["O", 0.4178, 0.3678, 0.8052], ["O", 0.115, 0.976, 0.5373], ["Si", 0.6343, 0.859, 0.5833], ["O", 0.4858, 0.4713, 0.6608], ["Si", 0.5104, 0.992, 0.5503], ["O", 0.132, 0.4694, 0.8996], ["Si", 0.8221, 0.5719, 0.7302], ["O", 0.5897, 0.6055, 0.0083], ["Si", 0.773, 0.6075, 0.5877], ["O", 0.2775, 0.1787, 0.9174], ["O", 0.9771, 0.3159, 0.6923], ["O", 0.0511, 0.5785, 0.8358], ["O", 0.0798, 0.7605, 0.5759], ["O", 0.2068, 0.4211, 0.4855], ["Si", 0.6727, 0.4414, 0.8282], ["O", 0.254, 0.1268, 0.7346], ["O", 0.3285, 0.6374, 0.6875], ["Si", 0.2711, 0.2954, 0.5028], ["O", 0.9022, 0.6418, 0.6068], ["Si", 0.968, 0.9955, 0.8012], ["O", 0.4941, 0.6932, 0.6338], ["O", 0.5545, 0.4956, 0.8528], ["O", 0.8737, 0.7031, 0.8842], ["O", 0.5247, 0.1486, 0.8561], ["Si", 0.3845, 0.0557, 0.7416], ["O", 0.9472, 0.1214, 0.8271], ["O", 0.5088, 0.508, 0.5787], ["O", 0.7981, 0.9834, 0.9593], ["O", 0.3236, 0.3698, 0.4053], ["O", 0.3399, 0.8743, 0.4471], ["O", 0.7672, 0.4368, 0.7147], ["O", 0.9871, 0.3601, 0.8095], ["O", 0.7519, 0.1381, 0.5897], ["Si", 0.9825, 0.2787, 0.6433], ["O", 0.3255, 0.5737, 0.5315], ["O", 0.7049, 0.7352, 0.5773], ["O", 0.3158, 0.9239, 0.7487], ["O", 0.7024, 0.3022, 0.8399], ["O", 0.1557, 0.1834, 0.4151], ["O", 0.4702, 0.2657, 0.9552], ["Si", 0.9402, 0.5019, 0.8137], ["O", 0.9203, 0.5071, 0.9282], ["O", 0.1444, 0.2102, 0.8532], ["Si", 0.2211, 0.8559, 0.9087], ["Si", 0.2224, 0.1075, 0.8773], ["O", 0.9174, 0.5694, 0.6905], ["Si", 0.498, 0.8239, 0.9119], ["O", 0.4602, 0.0969, 0.7812], ["O", 0.9053, 0.4906, 0.4782], ["Si", 0.5808, 0.789, 0.8302], ["O", 0.5273, 0.2844, 0.7291], ["O", 0.9501, 0.1499, 0.5449], ["O", 0.6278, 0.4443, 0.7803], ["Si", 0.0685, 0.9077, 0.5784], ["Si", 0.7266, 0.998, 0.9167], ["O", 0.2124, 0.8748, 0.9582], ["Si", 0.171, 0.8766, 0.6584], ["O", 0.6541, 0.9056, 0.7542]]}, "definitions": "The barrier for holes is the channel's valence edge less the insulator's, and that for electrons is the insulator's conduction edge less the channel's. By our own rule, the glass's valence edge passes over one filled level for every 20 anions, which in oxides usually puts it 0.2 to 0.7 eV under the highest, and with nitrogen can put it further. Its conduction edge passes over up to as many empty levels that are spread over fewer than ten atoms.", "run_times": ["r²SCAN and HSE06 on the channel's crystal in our DFT code (8 atoms): 120 s on 16 vCPUs (Intel Xeon).", "melt, quench and vibrations of the glass with PET-MAD, 6 runs (117 atoms): 2,438 to 2,602 s each on 4 vCPUs (AMD EPYC).", "r²SCAN relaxation of the glass in our DFT code, 6 runs (117 atoms): 114 to 294 s each on 16 vCPUs (AMD EPYC, Intel Xeon).", "levels of the glass in our DFT code, once with HSE06 and twice with dielectric-dependent PBE0, 6 runs (117 atoms): 205 to 374 s each on 16 vCPUs (AMD EPYC, Intel Xeon).", "melt and quench of the insulator on the channel with PET-MAD, 10 runs (236 atoms): 714 to 3,580 s each on 16 vCPUs (AMD EPYC, Intel Xeon).", "r²SCAN relaxation of the stack in our DFT code, 10 runs (236 atoms): 109 to 450 s each on 16 vCPUs (AMD EPYC, Intel Xeon)."]}